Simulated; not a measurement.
{"property": "adsorption energy", "adsorbate": "O", "adsorbate_name": "oxygen atom", "adsorbate_formula": "O", "surface": "bare ZrN(100)", "series": ["Adsorption of single atoms on bare ZrN(100), changing the element", "Adsorption of OHx on bare ZrN(100), changing the number of H", "Adsorption of O on the bare (100) faces of cubic nitrides and carbides, changing the compound"], "definition": "The energy of the slab with one adsorbate, less those of the relaxed clean slab and the free adsorbate, so that a negative one means binding. It has no zero-point, thermal or spin–orbit term.", "method": "Plane-wave PAW DFT, with a dipole correction and Gaussian smearing of 0.2 eV, extrapolated to none. r²SCAN+rVV10 relaxed the slabs at a cutoff of 570 eV with a shifted 2×2 mesh, and their energies are single points with a Γ-centred 3×3 mesh. rev-vdW-DF2, vdW-DF2 and RPBE each relaxed the lowest structure and its references again, with no search of its own (so a looser form may be lower in it) and with the slab scaled to its own lattice, at 510 eV (570 for vdW-DF2). The free adsorbate is in a box, at Γ with 0.01 eV of smearing. The DFT code's cutoffs are the middle of a smooth edge, and its single points have its search for lower electronic states. The slab's runs have no spin, and that with the adsorbate was tested for a magnetic state.", "slab": "The slab was cut from the bulk crystal, with 4 atomic layers. The lowest 2 are held at the bulk's places. Its cell has 52 Zr and 52 N, and one adsorbate on one side, which is 0.73 per nm².", "search": "The learned potential PET-MAD with D3 and another learned potential proposed poses from 128 starts and 8 further moves. DFT took a few steps in 5 trials, and went on to relax 2. The search didn't look for reactions with the surface or for sites beneath it, which may lie lower. Starts were put in contact, so a barrier may lie between the gas and a structure here.", "known_errors": "Against 5 measured energies of small molecules on RuO₂, IrO₂ and TiN, r²SCAN+rVV10 failed our check. It missed them by 0.47 eV on average (41% of their mean), mostly binding too strongly. The other methods' errors in the energies were 31% in rev-vdW-DF2, 17% in vdW-DF2 and 36% in RPBE. Against the RPA on its own structures, on Cu, Ru, Mo and TiN, r²SCAN+rVV10 bound molecules more strongly by 0.42 eV on average (44%, in 38 cases), and atoms and radicals by 0.45 eV (12%, in 17). rev-vdW-DF2 did so by 21% and 13%. In 70 random cases, two searches that were at least as thorough as this one differed by over 0.05 eV in five (by up to 1.2 eV, or about 50%), and in a sixth only one of them found a minimum with the molecule whole. So a lower structure is missed in a few per cent or more. In 25 cases, 1.3 to 2 times the area moved the energy by 0.02 eV on average (1%), and 0.19 at most. On ten metallic faces two more held layers moved CO's and O's energies by 0.06 eV on average (2%), and by 0.13 at most.", "doubts": ["Some of these results are doubtful; see the notes after them."], "adsorption_energy_eV": {"r²SCAN+rVV10": -6.54, "rev-vdW-DF2": -6.47, "vdW-DF2": -6.74, "RPBE": -6.2}, "the_same_from_half_of_O2_eV": {"r²SCAN+rVV10": -3.7, "rev-vdW-DF2": -3.39, "vdW-DF2": -4.04, "RPBE": -3.3}, "in_r²SCAN+rVV10": {"geometry": {"about": "A bond here is a distance within 0.4 Å of the sum of two covalent radii, or 0.3 Å with H.", "binding": "It is bonded to 1 Zr of the surface. Within the slab 1 Zr–N bond opened.", "bonds_to_the_surface": {"adsorbate O to surface Zr (which had 5 N among its neighbours)": {"ang": [1.78], "bond_index_ICOBI": [1.91]}}, "height_of_its_lowest_O_over_the_outermost_N_and_Zr_ang": 2.29, "largest_move_in_the_slab_but_for_H_ang": {"Zr": 0.59}, "shortest_distance_to_its_periodic_images_ang": 11.67}, "parts_of_the_energy_eV": {"straining_the_slab": 1.38, "joining_the_two_in_those_shapes": -7.92}, "rVV10's_term_within_the_whole_eV": 0.01, "bader_charges_e": {"net_on_the_adsorbate's_atoms": -1.14, "at_its_closest_bonds_before_and_after": {"surface Zr (which had 5 N among its neighbours)": [1.99, 2.25]}}, "work_function_clean_and_covered_eV": [2.3, 3.08], "d_band_centre_of_the_clean_site_from_the_fermi_level_eV": {"Zr": 1.4}, "moments_muB": {"free_adsorbate": 2.0, "clean_slab": 0.0, "slab_with_the_adsorbate": 0.0, "of_which_on_the_adsorbate_by_hirshfeld": 0.0}, "vibrations": {"about": "Harmonic and unscaled. The slab is fixed but for atoms bonded to the adsorbate (unless 6.5 or more times as heavy as their partner), so some modes are partly the slab's. The zero-point change is with all of it fixed. The adsorbed list has only modes with over 12% of their kinetic energy on the adsorbate. Modes against the surface are rough, and those under 100 cm⁻¹ aren't listed.", "adsorbed_per_cm": [851], "change_of_zero_point_energy_on_adsorption_eV": 0.07}, "other_relaxed_structures": [{"binding": "It is bonded to 2 Zr of the surface.", "closest_bonds": ["adsorbate O to surface Zr (which had 5 N among its neighbours), 2.04 Å", "adsorbate O to surface Zr (which had 5 N among its neighbours), 2.04 Å"], "energy_from_the_same_zero_eV": -6.48}], "structure": {"about": "In Å, from the slab's nearest atom, with z along the outward normal.", "cell_ang": [[11.67, 0.0, 0.0], [0.0, 11.67, 0.0], [0.0, 0.0, 24.0]], "adsorbate": ["O 0.00 0.00 1.79"], "nearest_atoms_of_the_slab": ["Zr 0.00 0.00 0.00", "N 0.45 -2.26 -0.51", "N 2.26 0.45 -0.51", "N -2.27 -0.45 -0.51", "N -0.45 2.26 -0.51", "Zr 2.70 -1.80 -0.58", "Zr 1.80 2.70 -0.58", "Zr -1.80 -2.70 -0.58", "Zr -2.70 1.80 -0.58", "N 0.00 0.00 -2.78"]}}, "as_the_other_functionals_relaxed_it": {"rev-vdW-DF2": {"lattice_longer_by_percent": 0.0, "bond_from_its_O_to_Zr_ang": 1.79}, "vdW-DF2": {"lattice_longer_by_percent": 2.4, "bond_from_its_O_to_Zr_ang": 1.81}, "RPBE": {"lattice_longer_by_percent": 0.9, "bond_from_its_O_to_Zr_ang": 1.8}}, "orbital_levels_from_the_vacuum_eV": {"about": "An empty level within 1.2 eV of the vacuum is left out.", "r²SCAN+rVV10": {"free_adsorbate": {"highest_filled": -7.89, "lowest_empty": -5.43}}}, "notes_on_the_results": {"doubts": ["In r²SCAN+rVV10, the DFT code gave the warning density_in_vacuum for the slab with the adsorbate.", "In RPBE, the DFT code gave the warning density_in_vacuum for the slab with the adsorbate."]}, "runs_below": "They are those on the slab with its adsorbate, and any that ran out of memory. The references' had like inputs, and are left out with their warnings. The first steps were stopped after six on purpose, which the DFT code can call a failure.", "run_times": ["relaxations with a learned potential, and not DFT (105 atoms): 5 s on one shared H100.", "search for poses with the learned potential PET-MAD-S 1.6.0 and D3 (105 atoms): 492 s on 16 vCPUs (AMD EPYC).", "r²SCAN+rVV10 first steps from several poses in the DFT code, 2 runs (105 atoms): 216 to 1,006 s each on 8 vCPUs (AMD EPYC).", "r²SCAN+rVV10 forces at displaced structures, for vibrations, in the DFT code (105 atoms): 991 s on 8 vCPUs (AMD EPYC).", "r²SCAN+rVV10 single point, 2 runs (105 atoms): 268 to 1,433 s each on 16 vCPUs (AMD EPYC, Intel Xeon).", "rev-vdW-DF2 relaxation (105 atoms): 189 s on 8 vCPUs (AMD EPYC).", "rev-vdW-DF2 single point (105 atoms): 48 s on 16 vCPUs (AMD EPYC).", "vdW-DF2 relaxation (105 atoms): 226 s on 8 vCPUs (AMD EPYC).", "vdW-DF2 single point (105 atoms): 160 s on 16 vCPUs (AMD EPYC).", "RPBE relaxation (105 atoms): 169 s on 8 vCPUs (AMD EPYC).", "RPBE single point (105 atoms): 107 s on 16 vCPUs (AMD EPYC)."]}